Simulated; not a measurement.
{"formula": "Y3Al5S12", "space_group": "Ia-3d", "property": "lattice thermal conductivity", "of": {"temperature_K": 600}, "method": {"name": "the phonons' Boltzmann equation with three-phonon, four-phonon and isotope scattering, and wave-like tunnelling between branches, on forces from r²SCAN", "program": "The DFT code, phono3py 4.13 and FourPhonon 1.3, with our own scripts for the force constants", "known_error": "In our test of r²SCAN near 300 K on 44 crystals that are bonded in three dimensions, it lay typically 13% above single crystals' measured values and 50% above polycrystals', and one in ten was off by a factor of 2."}, "notes": ["The crystal is taken as perfectly ordered, and any mixing of its elements on one kind of site, as in a solid solution, would usually lower the conductivity, and greatly if their masses differ widely.", "The conductivity is a mean over directions, for the perfect lattice as it is at 0 K, whether or not that survives to this temperature.", "The force constants were fitted to the forces in 18 randomly displaced supercells, with Born charges found by perturbation theory with r²SCAN.", "The strongest bonds set the cubic forces' share, which says little of a loosely held atom.", "The carriers' medians are weighted by the heat that each mode carries, and that of the free path needn't be the product of the other two. These medians follow whichever modes still carry the heat, so more scattering can raise them.", "Branches are counted from the lowest at each wavevector.", "The phonons' mesh has 125 wavevectors, and a listed mode's share of the heat is that of all its equivalent wavevectors together. The modes nearest Γ also stand for the longer waves that the mesh misses, so their shares, and those of the lowest frequencies, depend on the mesh.", "Tunnelling between branches is in the conductivity, and is left out of the shares of the heat and of the medians.", "Wavevectors q are in the reciprocal axes of the conventional cell.", "The remaining notes are on the crystal's structure and ground state.", "The gap in r²SCAN is typically 20 to 30% too narrow, by our tests."], "structure": {"cell": {"a": 14.869}, "sites": [["Y", "24c", 0.125, 0, 0.25], ["Al", "16a", 0, 0, 0], ["Al", "24d", 0.375, 0, 0.25], ["S", "96h", 0.0284, 0.0572, 0.6492]], "relaxed_in": "r²SCAN", "starting_structure": "a calculated one from the Alexandria database"}, "values": {"conductivity_W_per_m_K": 1.9, "isotopically_pure_conductivity_W_per_m_K": 2.0, "conductivity_in_100_nm_grains_W_per_m_K": 1.5, "frequency_below_which_heat_is_carried_in_100_nm_grains_cm-1": {"50%": 48, "90%": 213}, "percent_of_heat_by_the_lowest_three_branches_in_100_nm_grains": 64, "lattice_thermal_diffusivity_mm2_per_s": 0.95, "isochoric_heat_capacity_MJ_per_m3_K": 1.95, "heat_carriers": {"median_free_path_nm": 31, "median_speed_km_per_s": 3.2, "median_lifetime_ps": 7.8, "percent_of_heat_capacity_that_carries_half_the_heat": 0.27}, "frequency_below_which_heat_is_carried_cm-1": {"50%": 41, "90%": 164}, "percent_of_heat_by_frequency_cm-1": {"0 to 50": 63, "50 to 100": 22, "100 to 150": 4, "150 to 200": 3, "200 to 250": 3, "250 to 300": 2, "over 300": 3}, "percent_of_heat_by_branch": {"1": 23, "2": 33, "3": 18, "4": 1, "5": 1, "6": 2, "7 to 240": 22}, "modes_that_carry_the_most_heat": [{"branch": 2, "at": "q = (1/5, 1/5, 0)", "equivalent_wavevectors": 12, "frequency_cm-1": 24, "speed_km_per_s": 3.8, "lifetime_ps": 28, "percent_of_heat": 16.1}, {"branch": 3, "at": "q = (1/5, 1/5, 0)", "equivalent_wavevectors": 12, "frequency_cm-1": 42, "speed_km_per_s": 6.4, "lifetime_ps": 7.9, "percent_of_heat": 13.1}, {"branch": 1, "at": "q = (1/5, 1/5, 0)", "equivalent_wavevectors": 12, "frequency_cm-1": 20, "speed_km_per_s": 3.2, "lifetime_ps": 21, "percent_of_heat": 8.3}, {"branch": 2, "at": "q = (2/5, 1/5, 1/5)", "equivalent_wavevectors": 24, "frequency_cm-1": 39, "speed_km_per_s": 3.4, "lifetime_ps": 10, "percent_of_heat": 6.9}, {"branch": 1, "at": "q = (2/5, 1/5, 1/5)", "equivalent_wavevectors": 24, "frequency_cm-1": 37, "speed_km_per_s": 3.2, "lifetime_ps": 8.7, "percent_of_heat": 5.3}, {"branch": 3, "at": "q = (2/5, 0, 0)", "equivalent_wavevectors": 6, "frequency_cm-1": 56, "speed_km_per_s": 5.8, "lifetime_ps": 6.3, "percent_of_heat": 3.5}, {"branch": 2, "at": "q = (2/5, 0, 0)", "equivalent_wavevectors": 6, "frequency_cm-1": 34, "speed_km_per_s": 3.5, "lifetime_ps": 15, "percent_of_heat": 3.1}, {"branch": 1, "at": "q = (2/5, 0, 0)", "equivalent_wavevectors": 6, "frequency_cm-1": 34, "speed_km_per_s": 3.5, "lifetime_ps": 15, "percent_of_heat": 3.1}], "heat_capacity_weighted_anharmonic_linewidth_percent_of_frequency": 3.5, "cubic_forces_at_classical_thermal_displacements_percent_of_harmonic": 24, "four_phonon_percent_of_heat_carrying_phonons_scattering": 6, "tunnelling_percent_of_conductivity": 42}, "ground_state": {"method": "r²SCAN", "program": "dft", "energy_above_hull_meV_per_atom": 0, "magnetic_order": "none"}, "notes_on_the_results": {"notes": ["The conductivity would be 4% higher without four-phonon scattering, and unchanged in the relaxation-time approximation.", "Our own correction for the longest sound waves, which phono3py's mesh samples poorly, gives 12% of the conductivity.", "The grains' walls are taken to scatter every phonon. The conductivity in grains includes 0.77 W/(m K) of tunnelling, which was calculated again with the walls' scattering added to the modes' widths.", "Tunnelling isn't calculated again for the mean values without four-phonon scattering and with one isotope of each element, but is held at 0.77 W/(m K).", "By the fitted force constants, the lowest optical mode at Γ is 71 cm⁻¹, with 58% of its kinetic energy on Y and 34% on S; and the lowest mode of the waves that double the cell, at N, is 49 cm⁻¹, moving the atoms mostly across the wavevector, with 45% of its kinetic energy on S, 41% on Y and 15% on Al. A mode can be low because its atoms are heavy, so these shares needn't show which atom is held most loosely.", "A separate calculation of its harmonic spectrum, by frozen waves, found no imaginary mode at its own wavevectors."]}, "run_times": {"this_property": ["Drawing of randomly displaced supercells: 5 s on 4 vCPUs (AMD EPYC).", "r²SCAN single point, 22 runs: from 54 s (240 atoms, 2 k-points) to 7.7 min (400 atoms, 4 k-points) on 16 vCPUs (Intel Xeon), summing to 69 min.", "r²SCAN DFPT permittivity and Born charges with their ground state (80 atoms, 3×3×3 k-mesh, further k-points of its own for the field's response): 95 s on 16 vCPUs (Intel Xeon).", "phono3py and FourPhonon, phonon Boltzmann transport with three-phonon scattering and randomly sampled four-phonon processes, after a fit of force constants to given forces (80 atoms, 125 three-phonon q-points): 18 min on 16 vCPUs (Intel Xeon).", "Together these used 23 vCPU-hours."]}}